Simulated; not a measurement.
{"reaction": "PdMe2(cod) → PdMe2 + cod", "what": "Loss of cod from (1,5-cyclooctadiene)dimethylpalladium as a neutral molecule, in the gas", "ligands": {"Me": "methyl", "cod": "1,5-cyclooctadiene"}, "about": "Each species is calculated as one uncharged molecule in vacuum, in its lowest form found, whatever its form in a real solid, liquid or vapour. Molecules are chosen to fill series, and some have never been made.", "series": ["Loss of cod from MMe2(cod) as a neutral molecule, in the gas"], "method": {"program": "The DFT code, in Gaussian basis sets, with all electrons and scalar relativity (X2C).", "structures": "Shapes, conformers and spins were searched with the learned potential OrbMol-v2. The lowest few of each spin were then relaxed in PBE0-D3(BJ), which also gave the harmonic vibrations. That used x2c-TZVPPall on C and H, and the energies' basis on other atoms.", "energies": "Single points on those structures, each with a search for lower electronic states, in x2c-TZVPPall (quadruple zeta from K on) with added diffuse functions, and with no counterpoise correction. Open shells are unrestricted, and so is a singlet where that lowers it. Each species has the spin that is lowest in ωB97M-V, which is the main method. ωB97M(2) is a double hybrid. Its second-order term can fail badly for a partly filled d shell, above all in the first row.", "CCSD(T)": "On restricted Hartree–Fock orbitals, in x2c-TZVPPall, plus MP2's change on going to x2c-QZVPPall with added diffuse functions. Hf to Hg instead have cc-pwCVTZ-PP and cc-pwCVQZ-PP, with core potentials. The valence is correlated, with any shells just under it, and the rest is frozen. It isn't extrapolated to a complete basis.", "thermal_terms": "An ideal gas at 1 bar, of rigid rotors with PBE0-D3(BJ)'s unscaled harmonic vibrations. The entropy of modes under about 100 cm⁻¹ is damped by Grimme's formula. Only one conformer counts, so entropies and free energies of floppy molecules are rough. All the methods share these terms, and the spin–orbit shift.", "charges_and_bond_orders": "Intrinsic charges and spin populations come from the DFT code's own form of intrinsic atomic orbitals, and bond orders are Wiberg–Mayer indices in similar orbitals.", "spin_orbit_coupling": "Its shift is that of self-consistent two-component PBE0, in a triple-zeta basis with spin–orbit core potentials on heavy atoms. A light degenerate radical has its first-order lowering instead, and a free F, Cl or Br atom has its hydride's shift plus that lowering (an atom's from the DFT code's built-in PBE atom)."}, "check_against_measurements": "This reaction counts as unchecked, as the check had too few cases like it. On 25 measured binding enthalpies of neutral ligands (mostly CO on transition metals, and amines and ethers on group 13), ωB97M-V is off by a mean of 13 kJ/mol (12%), and misses the marks that were set beforehand.", "check_of_the_search": "Of 139 random reactions that were searched again, with 2.5 times the effort and other random starts, 0 of 263 species and 2 of 32 saddles came out over 4 kJ/mol lower. The largest fall in a barrier was 41 kJ/mol (13%). The reaction enthalpies moved by a mean of 0.1 kJ/mol (0.04%). That leaves out 1 whose repeat hadn't ended.", "products_less_reactants": {"enthalpy_at_298_K_kJ_per_mol": {"ωB97M-V": 160.5, "PBE0-D3(BJ)": 161.3, "r²SCAN-D4": 178.8, "ωB97M(2)": 188.1, "CCSD(T)": 174.4}, "agreement": "The 5 values agree on its sign. They span 28 kJ/mol, or 17% of ωB97M-V's.", "its_parts_kJ_per_mol": {"ωB97M-V electronic energy": 166.8, "spin–orbit shift": 0.2, "PBE0-D3(BJ) zero-point energy": -9.0, "heating to 298 K": 2.6}, "PBE0-D3(BJ)_entropy_at_298_K_J_per_mol_K": 203, "ωB97M-V_Gibbs_energy_at_1_bar_kJ_per_mol": {"298 K": 100, "500 K": 60, "700 K": 22}, "D3(BJ)_dispersion's_part_of_PBE0's_value_kJ_per_mol": 25.4}, "the_broken_bond_in_PBE0-D3(BJ)": {"ligand": "cod", "binds": "by 4 of its 4 possible donor atoms", "distances_Å": {"Pd–C": [2.259, 2.259, 2.299, 2.299]}, "sum_of_those_bonds'_orders": 0.92, "ligand's_intrinsic_charge_e": -0.01, "ligand's_Bader_charge_e": 0.1, "electronic_energy_to_part_the_unrelaxed_fragments_kJ_per_mol": 206, "their_relaxation_afterwards_kJ_per_mol": {"the rest": -12, "the ligand": -25}}, "ceilings_on_the_rate": {"method": "A rough ceiling, as no path was searched: the equilibrium constant, times the rate at which the two products would rejoin if every collision of hard spheres 5 Å across did so, and at most kT/h. A barrier to rejoining, a change of spin or the need to line up makes the real rate lower, perhaps by powers of ten. It's the forward rate alone, in the high-pressure limit, so a small molecule at a reactor's pressure can be far slower, and a surface far faster. The rates aren't checked against measurements, and an error of 10 kJ/mol changes one 8-fold at 300 °C. The methods share their entropies, whose error can be tenfold too, and isn't in the spread.", "200 °C": {"log10_of_the_rate_per_s": {"ωB97M-V": 2.5, "PBE0-D3(BJ)": 2.4, "r²SCAN-D4": 0.4, "ωB97M(2)": -0.6, "CCSD(T)": 0.9}, "spread_across_methods_in_powers_of_ten": 3.0, "in_ωB97M-V": {"set_by": "the products' parting", "ΔH_kJ_per_mol": 158, "log10_of_the_prefactor_of_exp(−ΔH/RT)_per_s": 19.9}}, "300 °C": {"log10_of_the_rate_per_s": {"ωB97M-V": 5.4, "PBE0-D3(BJ)": 5.4, "r²SCAN-D4": 3.8, "ωB97M(2)": 2.9, "CCSD(T)": 4.2}, "spread_across_methods_in_powers_of_ten": 2.5, "in_ωB97M-V": {"set_by": "the products' parting", "ΔH_kJ_per_mol": 157, "log10_of_the_prefactor_of_exp(−ΔH/RT)_per_s": 19.7}}, "400 °C": {"log10_of_the_rate_per_s": {"ωB97M-V": 7.5, "PBE0-D3(BJ)": 7.4, "r²SCAN-D4": 6.1, "ωB97M(2)": 5.3, "CCSD(T)": 6.4}, "spread_across_methods_in_powers_of_ten": 2.1, "in_ωB97M-V": {"set_by": "the products' parting", "ΔH_kJ_per_mol": 155, "log10_of_the_prefactor_of_exp(−ΔH/RT)_per_s": 19.5}}}, "species": [{"species": "PdMe2(cod)", "name": "(1,5-cyclooctadiene)dimethylpalladium", "formula": "C10H18Pd", "spin": "singlet", "spins_tried": ["singlet", "triplet"], "starts_relaxed": {"by the learned potential": 46, "by DFT, until clearly higher": 4}, "in_PBE0-D3(BJ)": {"bonds_to_the_centre": [{"ligand": "Me", "count": 2, "distances_Å": {"Pd–C": 2.043}, "bond_order": 0.68, "relaxed_force_constant_N_per_m": 206, "ligand's_intrinsic_charge_e": -0.31}, {"ligand": "cod", "count": 1, "binds": "by 4 of its 4 possible donor atoms", "distances_Å": {"Pd–C": [2.259, 2.259, 2.299, 2.299]}, "sum_of_those_bonds'_orders": 0.92, "ligand's_intrinsic_charge_e": -0.01}], "angles_degrees": {"C–Pd–C": [85], "C–Pd–cod": [138]}, "centre's_charge_e": {"intrinsic": 0.63, "Bader": 0.37}, "dipole_moment_D": 4.11, "highest_filled_level_eV": -5.93, "orbital_gap_eV": 5.19, "zero_point_energy_kJ_per_mol": 669.9, "entropy_at_298_K_J_per_mol_K": 463, "strongest_harmonic_infrared_bands_[cm⁻¹,km/mol]": [[760, 28], [3024, 177], [3076, 69], [3109, 78], [3134, 47]], "atoms_Å": "Pd 0.000 0.000 0.000; C 1.047 -0.932 -1.486; H 2.121 -0.844 -1.299; H 0.783 -1.986 -1.572; H 0.812 -0.441 -2.434; C -1.584 -1.085 -0.699; H -1.606 -1.119 -1.788; H -2.521 -0.654 -0.334; H -1.497 -2.108 -0.325; C 0.706 2.904 0.353; C -0.471 2.802 1.333; C -1.221 1.498 1.246; C -0.981 0.387 1.998; C 0.119 0.192 3.000; C 1.449 0.868 2.643; C 1.820 0.750 1.187; C 1.524 1.654 0.211; H 0.317 3.151 -0.637; H 1.352 3.744 0.639; H -0.133 2.964 2.355; H -1.166 3.615 1.116; H -2.138 1.512 0.666; H -1.738 -0.391 1.989; H -0.213 0.528 3.990; H 0.286 -0.884 3.091; H 1.435 1.918 2.935; H 2.237 0.405 3.239; H 2.534 -0.028 0.938; H 2.047 1.551 -0.734"}}, {"species": "PdMe2", "name": "dimethylpalladium", "formula": "C2H6Pd", "spin": "singlet", "spins_tried": ["singlet", "triplet"], "starts_relaxed": {"by the learned potential": 22, "by DFT, until clearly higher": 2}, "in_PBE0-D3(BJ)": {"bonds_to_the_centre": [{"ligand": "Me", "count": 2, "distances_Å": {"Pd–C": 1.977}, "bond_order": 0.87, "relaxed_force_constant_N_per_m": 228, "ligand's_intrinsic_charge_e": -0.16}], "angles_degrees": {"C–Pd–C": [92]}, "centre's_charge_e": {"intrinsic": 0.32, "Bader": 0.17}, "dipole_moment_D": 1.16, "highest_filled_level_eV": -6.12, "orbital_gap_eV": 4.69, "zero_point_energy_kJ_per_mol": 186.1, "entropy_at_298_K_J_per_mol_K": 316, "strongest_harmonic_infrared_bands_[cm⁻¹,km/mol]": [[730, 23], [741, 42], [1180, 48], [3015, 36], [3126, 29]], "atoms_Å": "Pd 0.000 0.000 0.000; C -0.181 1.955 0.229; H 0.539 2.327 0.957; H -1.196 2.217 0.525; H 0.042 2.360 -0.765; C -0.457 -0.347 1.892; H 0.262 0.129 2.558; H -0.395 -1.438 1.985; H -1.468 -0.006 2.112"}}, {"species": "cod", "name": "1,5-cyclooctadiene", "formula": "C8H12", "smiles": "C1=C\\CC/C=C\\CC/1", "spin": "singlet"}], "run_times": ["search over shapes, conformers and spins, with the learned potential OrbMol-v2, 3 runs (9 to 29 atoms): 29 to 225 s each on 4 vCPUs (AMD EPYC, Intel Xeon).", "PBE0-D3(BJ) relaxations and vibrations, in the DFT code (29 atoms): 491 s on 16 vCPUs (AMD EPYC).", "single points in four functionals, with PBE0's charges and bond orders, in the DFT code (29 atoms): 211 s on 16 vCPUs (AMD EPYC).", "PBE0-D3(BJ) relaxations and vibrations, in the DFT code (9 atoms): 194 s on 4 vCPUs (AMD EPYC).", "single points in four functionals, with PBE0's charges and bond orders, in the DFT code (9 atoms): 169 s on 4 vCPUs (AMD EPYC).", "PBE0-D3(BJ) relaxations and vibrations, in the DFT code (20 atoms): 44 s on 8 vCPUs (AMD EPYC).", "single points in four functionals, with PBE0's charges and bond orders, in the DFT code (20 atoms): 51 s on 8 vCPUs (AMD EPYC).", "PBE0 single points without and with spin–orbit coupling, in the DFT code, 2 runs (20 to 29 atoms): 7 to 36 s each on 8 vCPUs (AMD EPYC).", "CCSD(T) in a triple-zeta basis, and MP2 in a quadruple-zeta one, in the DFT code (29 atoms): 55 s on one H200.", "PBE0 single points without and with spin–orbit coupling, in the DFT code (9 atoms): 13 s on 4 vCPUs (AMD EPYC).", "CCSD(T) in a triple-zeta basis, and MP2 in a quadruple-zeta one, in the DFT code (9 atoms): 45 s on 8 vCPUs (AMD EPYC).", "CCSD(T) in a triple-zeta basis, and MP2 in a quadruple-zeta one, in the DFT code (20 atoms): 336 s on 16 vCPUs (AMD EPYC).", "PBE0-D3(BJ) single points of the two unrelaxed fragments, in the DFT code (9 atoms): 19 s on 8 vCPUs (AMD EPYC)."]}